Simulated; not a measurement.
{"series": "Core levels after adsorption of compounds of Ru on bare NiSi(010), in the setting Pnma, whose b is the shortest axis", "what_changes": "the ligands", "about": "These values are gathered from the members' own records, and the series may have further members that aren't given here. A pair of members is compared in the methods that have both. The methods disagree on it if two put it in opposite orders, each by more than any stated margin, and it's otherwise too close to tell if one is within that margin. Signs are counted likewise. A percentage is null where the mean size is within the margin. Agreement between methods doesn't show that they're right.", "quantities": [{"quantity": "Ru 3d5/2 binding energy from the Fermi level, in eV", "methods_and_checks": ["Plane-wave PAW DFT in VASP 6.6.1, as the difference of total energies with and without a core hole, corrected on a surface for the hole's periodic images. Each functional takes the same structure, which r²SCAN+rVV10 in our DFT code relaxed, mostly from a learned potential's proposal. Each element's binding energies are tied to one measured line, so the functionals' agreement on their size shows little, and it's their changes between members that test them. The runs have a frozen core, and on our test molecules r²SCAN's 2p shifts of Al, Si, P and S were on average 6 to 7% larger than all-electron PySCF's, by up to 0.6 eV, and some metals' were off by as large a share or more. A small shift whose initial- and final-state parts nearly cancel can be off by a larger one. A member with unlike atoms of an element gives the sort that its note names. Unless the quantity names an element, that atom can be of another element from one member to the next, as the one that binds comes first. Outside metals each face has its own zero, its vacuum level, so a change of binding energy between faces includes that of their potentials, and spectra wouldn't show it as it stands. Members can differ in their site and coverage, and their own records have the known errors."], "members": [{"member": "RuO4", "note": "3d5/2 of Ru in RuO4, bonded to 4 O, and to Ni of the surface; its own record has a doubt; its sort is unchecked against measurements", "r²SCAN": 280.79, "RPBE": 280.7, "PBEsol": 280.68}, {"member": "RuCp2", "note": "3d5/2 of Ru in RuCp2, bonded to H and 6 C, and to 2 Si and Ni of the surface; its own record has a doubt; its sort is unchecked against measurements", "r²SCAN": 280.08, "RPBE": 280.03, "PBEsol": 279.99}, {"member": "Ru(EtCp)2", "note": "3d5/2 of Ru in Ru(EtCp)2, bonded to H and 6 C, and to 2 Si and Ni of the surface; its own record has a doubt; its sort is unchecked against measurements", "r²SCAN": 280.06, "RPBE": 280.01, "PBEsol": 279.96}], "agreement": {"margin": 0.1, "all methods": {"on_each_member's_sign": {"agree": 3, "disagree": 0}, "on_each_pair's_order": {"agree": 2, "disagree": 0, "too_close_to_tell": 1}}, "RPBE against r²SCAN": {"on_each_member's_sign": {"agree": 3, "disagree": 0}, "on_each_pair's_order": {"agree": 2, "disagree": 0, "too_close_to_tell": 1}, "mean_difference": -0.0633, "mean_absolute_difference_as_percent_of_the_mean_size": 0.0, "mean_absolute_difference_in_changes_between_members_as_percent_of_their_mean_size": 5.5}, "PBEsol against r²SCAN": {"on_each_member's_sign": {"agree": 3, "disagree": 0}, "on_each_pair's_order": {"agree": 2, "disagree": 0, "too_close_to_tell": 1}, "mean_difference": -0.1, "mean_absolute_difference_as_percent_of_the_mean_size": 0.0, "mean_absolute_difference_in_changes_between_members_as_percent_of_their_mean_size": 2.7}}}, {"quantity": "shift of the named atom's line from the free molecule's, in eV", "methods_and_checks": ["Plane-wave PAW DFT in VASP 6.6.1, as the difference of total energies with and without a core hole, corrected on a surface for the hole's periodic images. Each functional takes the same structure, which r²SCAN+rVV10 in our DFT code relaxed, mostly from a learned potential's proposal. Each element's binding energies are tied to one measured line, so the functionals' agreement on their size shows little, and it's their changes between members that test them. The runs have a frozen core, and on our test molecules r²SCAN's 2p shifts of Al, Si, P and S were on average 6 to 7% larger than all-electron PySCF's, by up to 0.6 eV, and some metals' were off by as large a share or more. A small shift whose initial- and final-state parts nearly cancel can be off by a larger one. A member with unlike atoms of an element gives the sort that its note names. Unless the quantity names an element, that atom can be of another element from one member to the next, as the one that binds comes first. Outside metals each face has its own zero, its vacuum level, so a change of binding energy between faces includes that of their potentials, and spectra wouldn't show it as it stands. Members can differ in their site and coverage, and their own records have the known errors."], "members": [{"member": "RuO4", "note": "3d5/2 of Ru in RuO4, bonded to 4 O, and to Ni of the surface; counted from free RuO4's Ru bonded to 4 O; its own record has a doubt; its sort is unchecked against measurements", "r²SCAN": -10.14, "RPBE": -9.64, "PBEsol": -9.43}, {"member": "RuCp2", "note": "3d5/2 of Ru in RuCp2, bonded to H and 6 C, and to 2 Si and Ni of the surface; counted from free RuCp2's Ru bonded to 10 C; its own record has a doubt; its sort is unchecked against measurements", "r²SCAN": -0.96, "RPBE": -1.09, "PBEsol": -0.99}, {"member": "Ru(EtCp)2", "note": "3d5/2 of Ru in Ru(EtCp)2, bonded to H and 6 C, and to 2 Si and Ni of the surface; counted from free Ru(EtCp)2's Ru bonded to 10 C; its own record has a doubt; its sort is unchecked against measurements", "r²SCAN": -0.71, "RPBE": -0.82, "PBEsol": -0.73}], "agreement": {"margin": 0.1, "all methods": {"on_each_member's_sign": {"agree": 3, "disagree": 0}, "on_each_pair's_order": {"agree": 3, "disagree": 0}}, "RPBE against r²SCAN": {"on_each_member's_sign": {"agree": 3, "disagree": 0}, "on_each_pair's_order": {"agree": 3, "disagree": 0}, "mean_difference": 0.0867, "mean_absolute_difference_as_percent_of_the_mean_size": 6.3, "mean_absolute_difference_in_changes_between_members_as_percent_of_their_mean_size": 6.7}, "PBEsol against r²SCAN": {"on_each_member's_sign": {"agree": 3, "disagree": 0}, "on_each_pair's_order": {"agree": 3, "disagree": 0}, "mean_difference": 0.22, "mean_absolute_difference_as_percent_of_the_mean_size": 6.4, "mean_absolute_difference_in_changes_between_members_as_percent_of_their_mean_size": 7.8}}}, {"quantity": "shift from the substrate's own line, of a surface atom that the species has changed, in eV", "methods_and_checks": ["Plane-wave PAW DFT in VASP 6.6.1, as the difference of total energies with and without a core hole, corrected on a surface for the hole's periodic images. Each functional takes the same structure, which r²SCAN+rVV10 in our DFT code relaxed, mostly from a learned potential's proposal. Each element's binding energies are tied to one measured line, so the functionals' agreement on their size shows little, and it's their changes between members that test them. The runs have a frozen core, and on our test molecules r²SCAN's 2p shifts of Al, Si, P and S were on average 6 to 7% larger than all-electron PySCF's, by up to 0.6 eV, and some metals' were off by as large a share or more. A small shift whose initial- and final-state parts nearly cancel can be off by a larger one. A member with unlike atoms of an element gives the sort that its note names. Unless the quantity names an element, that atom can be of another element from one member to the next, as the one that binds comes first. Outside metals each face has its own zero, its vacuum level, so a change of binding energy between faces includes that of their potentials, and spectra wouldn't show it as it stands. Members can differ in their site and coverage, and their own records have the known errors."], "members": [{"member": "RuO4", "note": "2p3/2 of surface Ni bonded to 4 Si, and to O of the species; its own record has a doubt; its sort is unchecked against measurements", "r²SCAN": -0.52, "RPBE": -0.42, "PBEsol": -0.4}, {"member": "RuCp2", "note": "2p3/2 of surface Ni bonded to 4 Si, and to 2 C of the species; its own record has a doubt; its sort is unchecked against measurements", "r²SCAN": -0.74, "RPBE": -0.72, "PBEsol": -0.7}, {"member": "Ru(EtCp)2", "note": "2p3/2 of surface Ni bonded to 4 Si, and to 2 C of the species; its own record has a doubt; its sort is unchecked against measurements", "r²SCAN": -0.76, "RPBE": -0.73, "PBEsol": -0.71}], "agreement": {"margin": 0.1, "all methods": {"on_each_member's_sign": {"agree": 3, "disagree": 0}, "on_each_pair's_order": {"agree": 2, "disagree": 0, "too_close_to_tell": 1}}, "RPBE against r²SCAN": {"on_each_member's_sign": {"agree": 3, "disagree": 0}, "on_each_pair's_order": {"agree": 2, "disagree": 0, "too_close_to_tell": 1}, "mean_difference": 0.05, "mean_absolute_difference_as_percent_of_the_mean_size": 7.4, "mean_absolute_difference_in_changes_between_members_as_percent_of_their_mean_size": 33.3}, "PBEsol against r²SCAN": {"on_each_member's_sign": {"agree": 3, "disagree": 0}, "on_each_pair's_order": {"agree": 2, "disagree": 0, "too_close_to_tell": 1}, "mean_difference": 0.07, "mean_absolute_difference_as_percent_of_the_mean_size": 10.4, "mean_absolute_difference_in_changes_between_members_as_percent_of_their_mean_size": 33.3}}}, {"quantity": "C 1s binding energy from the Fermi level, in eV", "methods_and_checks": ["Plane-wave PAW DFT in VASP 6.6.1, as the difference of total energies with and without a core hole, corrected on a surface for the hole's periodic images. Each functional takes the same structure, which r²SCAN+rVV10 in our DFT code relaxed, mostly from a learned potential's proposal. Each element's binding energies are tied to one measured line, so the functionals' agreement on their size shows little, and it's their changes between members that test them. The runs have a frozen core, and on our test molecules r²SCAN's 2p shifts of Al, Si, P and S were on average 6 to 7% larger than all-electron PySCF's, by up to 0.6 eV, and some metals' were off by as large a share or more. A small shift whose initial- and final-state parts nearly cancel can be off by a larger one. A member with unlike atoms of an element gives the sort that its note names. Unless the quantity names an element, that atom can be of another element from one member to the next, as the one that binds comes first. Outside metals each face has its own zero, its vacuum level, so a change of binding energy between faces includes that of their potentials, and spectra wouldn't show it as it stands. Members can differ in their site and coverage, and their own records have the known errors."], "members": [{"member": "RuCp2", "note": "1s of C in RuCp2, bonded to H, 2 C and Ru, and to Ni of the surface; its own record has a doubt; its sort is unchecked against measurements", "r²SCAN": 284.68, "RPBE": 284.67, "PBEsol": 284.8}, {"member": "Ru(EtCp)2", "note": "1s of C in Ru(EtCp)2, bonded to H, 2 C and Ru, and to Ni of the surface; its own record has a doubt; its sort is unchecked against measurements", "r²SCAN": 284.6, "RPBE": 284.6, "PBEsol": 284.73}], "agreement": {"margin": 0.1, "all methods": {"on_each_member's_sign": {"agree": 2, "disagree": 0}, "on_each_pair's_order": {"agree": 0, "disagree": 0, "too_close_to_tell": 1}}, "RPBE against r²SCAN": {"on_each_member's_sign": {"agree": 2, "disagree": 0}, "on_each_pair's_order": {"agree": 0, "disagree": 0, "too_close_to_tell": 1}, "mean_difference": -0.005, "mean_absolute_difference_as_percent_of_the_mean_size": 0.0, "mean_absolute_difference_in_changes_between_members_as_percent_of_their_mean_size": null}, "PBEsol against r²SCAN": {"on_each_member's_sign": {"agree": 2, "disagree": 0}, "on_each_pair's_order": {"agree": 0, "disagree": 0, "too_close_to_tell": 1}, "mean_difference": 0.125, "mean_absolute_difference_as_percent_of_the_mean_size": 0.0, "mean_absolute_difference_in_changes_between_members_as_percent_of_their_mean_size": null}}}]}